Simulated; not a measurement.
{"material": "amorphous Si₅₇Al₁₈B₁₈P₇ oxide", "family": "silicate glasses and oxynitrides", "design": {"base": "Si", "second": "Al", "second_percent": 18, "third": "B", "third_percent": 18, "fourth": "P", "fourth_percent": 7, "nitrogen": 0}, "nominal_atomic_percent": {"Al": 6.3, "B": 6.3, "O": 64.97, "P": 2.45, "Si": 19.96}, "method": "One cell of this glass, which learned potentials quenched from the melt and DFT then relaxed. One cell's values scatter about the glass's. Springs kept the hot anions from pairing. So fast a quench leaves more disorder than a real glass has, and the composition may really crystallise or unmix. VASP then calculated the cells in r²SCAN+rVV10 at one k-point, without spin. A cell counts as relaxed if no force is over 0.15 eV/Å. A learned potential proposes how the ions follow a strain or a field, and directions in which it slides are pinned. That can leave one cell's modulus a fifth too high. The moduli are Voigt's averages, an upper bound. Neighbours are counted within 1.32 times the cation's usual distance to its three nearest anions, and their means are over the cations. The mean bond length averages each kind of bond's median. The formation energy is from the elements' crystals and molecules, whose runs had their own cutoff and k-meshes, with no correction. The electrons' responses are plain r²SCAN's. The spectrum is of independent electrons on a finer mesh, with the empty bands raised by HSE06's shift. Tauc's line is fitted where α is 30,000 to 200,000 per cm, and no gap is given where it ends well below the cells' lowest transitions. The index is at 633 nm, from ε∞ in a finite field, with that spectrum's dispersion.", "check_against_measurements": {"summary": "Against measurements on dense films and bulk glasses of oxides and oxynitrides, this method's mean error, and its root-mean-square error in a change, were: density 1% low and 5% (45 cases); Young's modulus 18% low and 21% (29 cases); index 1% high and 3% (34 cases); dielectric constant κ 3% low and 37% (76 cases); Tauc gap 13% low and 23% (31 cases, and 1 with no value). Over amorphous materials of all sorts, they were 1% high and 2% for 50 bond lengths, and 1% high and 13% for 53 coordination numbers. No formation energy or thermal conductivity was compared.", "properties": {"density": {"bar": "met", "least_change_taken_as_resolved": "12%"}, "Young's modulus": {"bar": "missed, with an error in a change of 21% (23% among films), against a bar of 11% and 64% for predicting no change", "least_change_taken_as_resolved": "26%"}, "refractive index": {"bar": "missed, with an error in a change of 4.1% among films, against a bar of 3.5% and 19% for predicting no change", "least_change_taken_as_resolved": "7%"}, "dielectric constant κ": {"bar": "missed, with an error in a change of 37% (45% among films), against a bar of 15% and 90% for predicting no change", "least_change_taken_as_resolved": "57%"}, "Tauc gap": {"bar": "missed, with an error in a change of 23%, against a bar of 9% and 39% for predicting no change", "least_change_taken_as_resolved": "26%"}, "mean bond length": {"bar": "missed, with an error in a change of 2.7% among films, against a bar of 2% and 22% for predicting no change", "least_change_taken_as_resolved": "4%"}, "mean coordination number": {"bar": "missed, with an error in a change of 13% (15% among films), against a bar of 10% and 69% for predicting no change", "least_change_taken_as_resolved": "17%"}}}, "atoms_in_the_cell": {"Al": 6, "B": 6, "O": 63, "P": 2, "Si": 20}, "density_g_per_cm3": 2.151, "youngs_modulus_gpa": 46.906, "mean_coordination": 3.824, "mean_bond_length_angstrom": 1.603, "formation_energy_ev_per_atom": -2.856, "bulk_modulus_gpa": 33.838, "shear_modulus_gpa": 18.482, "failures": [], "structure_from_the_learned_potential": {"cubic_cell_side_angstrom": 11.278, "positions_angstrom": {"Al": [[1.097, 7.63, 8.984], [11.231, 9.745, 10.956], [9.933, 8.768, 6.424], [4.437, 10.462, 6.739], [10.034, 0.616, 5.771], [3.85, 7.378, 2.257]], "B": [[1.797, 3.765, 11.043], [0.554, 0.315, 3.348], [5.247, 7.646, 0.01], [7.57, 4.626, 4.387], [8.526, 7.562, 2.172], [2.522, 0.601, 8.165]], "O": [[9.147, 4.029, 1.312], [6.945, 4.176, 5.547], [0.595, 4.392, 10.788], [11.217, 6.331, 8.946], [6.157, 8.22, 7.89], [8.442, 1.925, 2.535], [8.077, 1.849, 11.269], [9.52, 9.413, 10.724], [9.512, 5.487, 10.643], [0.767, 7.7, 3.078], [1.485, 8.086, 7.379], [5.621, 4.123, 7.802], [9.948, 11.182, 8.953], [3.878, 8.879, 6.333], [10.251, 7.088, 6.003], [4.45, 6.422, 3.593], [0.867, 10.206, 3.023], [1.168, 0.598, 8.372], [2.392, 7.016, 9.914], [5.756, 11.154, 5.941], [2.943, 4.475, 10.837], [10.247, 1.98, 6.834], [6.325, 1.659, 4.085], [6.309, 3.284, 10.164], [6.616, 8.333, 5.298], [4.235, 4.395, 5.406], [9.636, 4.529, 6.561], [7.045, 10.439, 3.781], [8.313, 0.628, 5.567], [2.716, 6.642, 5.599], [1.572, 8.977, 5.029], [7.44, 10.229, 9.244], [10.871, 10.388, 6.685], [0.533, 8.314, 0.496], [9.718, 8.189, 2.098], [2.76, 6.486, 1.244], [7.564, 7.991, 2.974], [4.995, 10.402, 8.636], [2.992, 8.8, 2.97], [8.317, 6.378, 1.397], [10.78, 5.947, 1.503], [7.835, 6.477, 6.844], [6.052, 2.465, 1.51], [5.798, 1.59, 8.268], [5.12, 7.998, 1.29], [10.565, 1.939, 0.779], [4.75, 6.472, 10.76], [5.359, 6.271, 6.208], [11.042, 0.609, 4.351], [5.552, 0.839, 10.747], [9.056, 9.221, 4.98], [0.754, 11.197, 0.157], [1.097, 1.193, 2.46], [10.388, 3.718, 8.856], [0.547, 9.433, 9.247], [9.23, 8.808, 8.032], [3.054, 0.177, 7.012], [3.326, 1.019, 9.225], [8.547, 5.568, 4.48], [8.032, 3.01, 8.05], [5.882, 8.556, 10.466], [7.155, 4.078, 3.225], [1.807, 2.475, 0.248]], "P": [[1.591, 8.954, 3.5], [9.442, 5.451, 0.883]], "Si": [[5.595, 4.559, 6.287], [9.157, 5.945, 5.998], [3.156, 6.115, 10.996], [9.104, 2.36, 1.128], [0.8, 1.347, 0.861], [6.164, 9.276, 9.099], [6.528, 3.009, 8.576], [2.465, 8.155, 6.17], [6.46, 2.098, 11.27], [6.566, 7.416, 6.583], [10.85, 4.997, 9.698], [7.655, 9.028, 4.239], [6.939, 2.499, 2.879], [0.062, 10.725, 8.251], [4.04, 5.985, 5.028], [11.161, 7.56, 1.71], [9.578, 3.234, 7.535], [6.885, 0.346, 4.91], [4.903, 0.695, 9.269], [9.016, 9.844, 9.26]]}}, "structure_relaxed_by_dft": {"cubic_cell_side_angstrom": 11.278, "positions_angstrom": {"Al": [[1.094, 7.634, 8.982], [11.233, 9.73, 10.959], [9.921, 8.77, 6.421], [4.451, 10.465, 6.739], [10.048, 0.615, 5.776], [3.858, 7.377, 2.264]], "B": [[1.795, 3.769, 11.048], [0.554, 0.304, 3.344], [5.244, 7.653, 0.008], [7.583, 4.645, 4.383], [8.506, 7.551, 2.162], [2.525, 0.605, 8.159]], "O": [[9.143, 4.013, 1.286], [6.953, 4.204, 5.546], [0.595, 4.411, 10.798], [11.215, 6.338, 8.939], [6.155, 8.241, 7.878], [8.445, 1.924, 2.546], [8.072, 1.82, 11.276], [9.519, 9.429, 10.723], [9.517, 5.505, 10.647], [0.755, 7.694, 3.084], [1.508, 8.106, 7.39], [5.637, 4.126, 7.807], [9.941, 11.193, 8.942], [3.885, 8.889, 6.319], [10.278, 7.095, 6.019], [4.463, 6.433, 3.6], [0.871, 10.191, 3.016], [1.17, 0.577, 8.355], [2.379, 7.01, 9.92], [5.779, 11.145, 5.949], [2.948, 4.473, 10.841], [10.256, 1.98, 6.838], [6.338, 1.672, 4.107], [6.321, 3.283, 10.175], [6.59, 8.333, 5.277], [4.24, 4.4, 5.413], [9.621, 4.532, 6.571], [7.046, 10.449, 3.767], [8.331, 0.614, 5.564], [2.72, 6.648, 5.603], [1.571, 8.974, 5.025], [7.434, 10.243, 9.238], [10.859, 10.382, 6.682], [0.517, 8.293, 0.496], [9.705, 8.173, 2.098], [2.767, 6.489, 1.248], [7.541, 7.995, 2.953], [4.989, 10.41, 8.634], [2.981, 8.783, 2.969], [8.305, 6.358, 1.397], [10.762, 5.928, 1.521], [7.846, 6.505, 6.836], [6.055, 2.465, 1.521], [5.795, 1.593, 8.274], [5.118, 8.007, 1.289], [10.562, 1.919, 0.785], [4.749, 6.473, 10.757], [5.366, 6.278, 6.212], [11.05, 0.592, 4.357], [5.541, 0.841, 10.754], [9.037, 9.185, 4.974], [0.754, 11.186, 0.143], [1.096, 1.18, 2.45], [10.387, 3.722, 8.866], [0.534, 9.423, 9.245], [9.221, 8.819, 8.03], [3.08, 0.192, 7.01], [3.319, 1.026, 9.229], [8.566, 5.585, 4.48], [8.038, 2.998, 8.056], [5.873, 8.561, 10.453], [7.167, 4.086, 3.224], [1.795, 2.475, 0.244]], "P": [[1.586, 8.944, 3.499], [9.431, 5.438, 0.884]], "Si": [[5.602, 4.563, 6.292], [9.173, 5.956, 6.002], [3.157, 6.113, 10.997], [9.102, 2.339, 1.13], [0.801, 1.338, 0.851], [6.16, 9.287, 9.095], [6.536, 3.008, 8.585], [2.471, 8.163, 6.169], [6.459, 2.091, 0.002], [6.568, 7.431, 6.575], [10.85, 5.005, 9.701], [7.635, 9.024, 4.223], [6.944, 2.507, 2.89], [0.054, 10.717, 8.249], [4.045, 5.989, 5.032], [11.148, 7.542, 1.717], [9.583, 3.233, 7.541], [6.897, 0.345, 4.911], [4.896, 0.7, 9.274], [9.008, 9.857, 9.258]]}}, "run_times": ["melt and quench on the learned potential PET-MAD-S 1.6 (with VASP's single points, to correct its pressure), 6 runs (97 to 103 atoms): 5,346 to 6,908 s each on 4 vCPUs (AMD EPYC).", "r²SCAN+rVV10 relaxation in VASP, 6 runs (97 to 103 atoms): 314 to 917 s each on 16 vCPUs (AMD EPYC).", "r²SCAN response to a field in VASP, 4 runs (97 to 103 atoms): 1,144 to 1,418 s each on 16 vCPUs (AMD EPYC).", "r²SCAN response to a field in VASP (again, by damped steps, as the Born charges had missed their sum rule), 4 runs (97 to 103 atoms): 1,527 to 3,704 s each on 16 vCPUs (AMD EPYC).", "r²SCAN+rVV10 force constants in VASP, 4 runs (97 to 103 atoms): 449 to 873 s each on 16 vCPUs (AMD EPYC).", "r²SCAN+rVV10 elastic constants in VASP, 6 runs (97 to 103 atoms): 696 to 1,535 s each on 16 vCPUs (AMD EPYC, Intel Xeon).", "HSE06 levels in VASP, 4 runs (97 to 103 atoms): 148 to 195 s each on 16 vCPUs (AMD EPYC, Intel Xeon).", "r²SCAN optical spectrum in VASP, 4 runs (97 to 103 atoms): 435 to 654 s each on 16 vCPUs (AMD EPYC, Intel Xeon)."]}